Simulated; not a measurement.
{"material": "amorphous SiO₂/largely crystalline HfO₂ with an oxide layer of 50% Y and 50% Zr", "family": "dipole layers between amorphous silica and largely crystalline hafnia", "design": {"dopant": "Y", "codopant": "Zr", "share": 50}, "added_cations_1e14_per_cm2": {"Y": 3.63, "Zr": 3.63}, "method": "Learned potentials made this structure. NEP89 quenched the two films, and PET-MAD relaxed them, and then, with every mass set to 25 u, melted the middle of the stack at 5000 K, held it at 3200 K for 4.5 ps, cooled it to 1400 K in 9 ps and then to 100 K, and relaxed it. r²SCAN at 500 eV (PAW, Γ point, dipole correction) then relaxed it for up to 12 steps, towards 0.12 eV/Å. Atoms tagged 0 stayed where the potentials put them, and those tagged 2 moved as one body. The undoped stacks' and crystalline oxides' values were calculated beforehand in the DFT code, with the same PAW files. A threshold shift is the vacuum step of a blank, which is the same stack with a layer of HfO₂, less this stack's.", "check_against_measurements": "This method missed its check: for six elements, differences between mean shifts were 0.32 V off, where 0.25 was allowed and predicting no change gives 0.44. That supports a large change's direction, and not its size. The other quantities are unchecked. Measured with Y alone, in other stacks: −0.14 V for 0.1 nm of its oxide, and −0.22 V for 0.7 nm (Zheng et al., IEEE Transactions on Electron Devices, 2022). No measured shift was compared for Zr.", "limits": "There is no silicon channel, gate metal or fixed charge, and the layer was put at the interface by hand. The potentials have no explicit long-range electrostatics. PET-MAD's energies favour large dipoles more than r²SCAN's do, so it probably exaggerates differences between layers. The slab's free faces can set its gap. The melt's height is fixed by an assumed volume for each oxide, which the added thickness mostly repeats.", "note": "This is one small glass. Its step scatters from glass to glass by 0.6 to 1.2 V, depending on the layer, so only the mean of many is a prediction. A state's shares are as the DFT code divides it among the atoms, and another division would give other shares.", "zero_of_the_shifts": "The blank only adds HfO₂ to HfO₂, which should shift nothing, yet its vacuum step lies 0.26 ± 0.05 V from that of the stack with no layer, for an unknown cause. So the zero of these shifts is unsure by about that much, and those from the blank were mostly more negative than the measured ones.", "threshold_shift_of_all_cells_V": {"mean": -0.286, "standard_error": 0.068, "cells": 128, "mean_from_the_stack_with_no_layer": -0.021}, "r2SCAN": {"vacuum_step_hafnia_less_silica_eV": -2.192, "slab_gap_eV": 3.774, "highest_filled_state_shares": {"O": 0.94, "Si": 0.01, "Hf": 0.01, "Y": 0.02, "Zr": 0.02}, "lowest_empty_state_shares": {"O": 0.45, "Si": 0.0, "Hf": 0.54, "Y": 0.0, "Zr": 0.01}, "threshold_shift_V": 0.552, "largest_force_left_eV_per_angstrom": 0.06, "dopants": {"Y": {"effective_coordination_number": 5.95, "oxygen_bond_angstrom": 2.299, "share_of_its_oxygens_on_Si": 0.18, "share_of_its_oxygens_on_Hf": 0.86}, "Zr": {"effective_coordination_number": 5.11, "oxygen_bond_angstrom": 2.062, "share_of_its_oxygens_on_Si": 0.32, "share_of_its_oxygens_on_Hf": 0.79}}, "Si_O_Si_bridges": 42, "oxygens_on_one_Si": 12, "O_O_bonds": 0}, "HSE06_on_that_structure": {"vacuum_step_hafnia_less_silica_eV": -2.341, "slab_gap_eV": 4.765}, "structure_from_the_learned_potentials": {"cell_angstrom": [10.5, 10.5, 29.0], "elements": "O O Si O Si O Si O O O O Si O Si O O Si O O O O O O Si O O O O Si O O O Si Si Si O O Si O O Si O Si O O Si Si O O Si O Si Si O Si Si O O O O O O O O O O O Si O O Si Si O O Hf Hf O O O Hf Hf O O O O Hf Hf O Hf O Hf Hf O O O O O O O Hf Hf O O O O O O O O O Hf Hf O O O Hf Hf O O Hf O Hf O O O O Hf O Hf Hf O Hf Hf O O O O O Hf O Hf O O O O O O O O Y O Y O Zr O Zr O O O Y O Y Zr O Zr O", "tags": "0000110011101101010100000011000010000101101100111010111101000110010010101112212211121221222121112122111121111221121212222122211122211222121212211111111111111111111111", "positions_angstrom": [[2.664, 7.051, 7.42], [5.564, 3.476, 7.892], [6.219, 0.589, 6.922], [2.446, 10.055, 8.832], [5.109, 4.129, 11.767], [10.129, 2.378, 14.511], [6.163, 3.412, 6.391], [1.375, 8.033, 5.388], [6.314, 0.068, 15.327], [6.688, 6.675, 10.013], [10.433, 7.417, 12.245], [8.824, 4.387, 7.209], [4.919, 5.734, 11.747], [9.599, 1.291, 13.468], [7.292, 1.156, 8.034], [0.59, 5.386, 10.707], [5.41, 6.345, 5.898], [4.127, 7.166, 9.738], [6.736, 7.254, 5.588], [0.53, 9.798, 10.32], [0.376, 8.959, 7.639], [8.032, 5.595, 7.889], [9.531, 3.603, 8.45], [0.558, 3.048, 8.472], [3.46, 4.846, 8.47], [6.916, 9.828, 6.187], [6.651, 3.863, 12.278], [6.439, 0.239, 10.428], [0.179, 8.973, 6.041], [4.008, 6.889, 5.204], [3.392, 2.081, 8.492], [5.607, 4.732, 5.574], [0.417, 3.908, 11.292], [7.649, 8.38, 6.379], [3.836, 6.4, 8.347], [9.908, 4.815, 6.069], [5.872, 1.86, 5.925], [9.851, 0.016, 11.055], [5.21, 6.528, 7.496], [1.286, 7.598, 9.745], [7.907, 3.008, 11.762], [7.77, 8.082, 7.99], [5.328, 7.038, 10.859], [9.231, 7.018, 9.878], [9.162, 8.438, 5.742], [3.307, 0.58, 7.87], [7.915, 6.814, 8.972], [9.0, 0.672, 9.88], [9.355, 3.711, 11.749], [0.934, 4.253, 5.963], [1.348, 3.799, 12.598], [4.21, 3.451, 8.756], [7.472, 1.139, 9.622], [4.184, 3.559, 12.961], [1.185, 9.069, 9.049], [5.062, 5.82, 16.015], [0.987, 2.714, 5.342], [4.67, 3.484, 10.338], [1.383, 4.032, 7.493], [1.86, 5.415, 5.33], [4.829, 0.07, 7.618], [0.929, 2.961, 10.046], [7.469, 2.63, 10.266], [2.594, 0.757, 6.414], [7.766, 3.491, 6.41], [1.045, 7.92, 15.099], [0.278, 0.039, 5.534], [2.464, 6.873, 5.8], [5.519, 8.274, 11.863], [0.528, 1.597, 7.723], [0.13, 6.919, 10.698], [1.073, 1.298, 6.193], [3.926, 2.46, 17.548], [1.021, 5.194, 18.398], [5.776, 8.557, 15.112], [2.365, 8.664, 23.376], [0.894, 8.667, 21.982], [7.265, 9.621, 19.312], [8.865, 8.675, 21.775], [2.367, 1.662, 23.375], [5.306, 9.042, 18.953], [1.628, 5.052, 15.709], [2.349, 3.049, 19.581], [1.219, 10.415, 23.796], [7.535, 4.265, 19.562], [2.366, 5.16, 23.373], [10.282, 3.413, 22.26], [9.949, 3.37, 20.132], [7.619, 5.166, 23.36], [3.664, 6.913, 23.745], [5.029, 6.915, 22.27], [3.864, 1.561, 19.367], [3.663, 10.413, 23.75], [4.949, 0.03, 20.262], [9.854, 0.674, 17.295], [0.988, 2.656, 17.313], [8.866, 1.665, 21.778], [8.899, 8.428, 17.519], [0.898, 5.163, 21.977], [5.027, 10.414, 22.272], [2.572, 3.891, 17.277], [9.193, 6.897, 15.307], [2.287, 0.303, 19.427], [2.239, 7.081, 20.313], [3.611, 8.668, 21.79], [3.779, 5.092, 18.643], [3.434, 8.62, 18.245], [5.352, 3.196, 20.125], [2.503, 2.374, 15.172], [6.141, 8.666, 21.976], [5.03, 3.414, 22.269], [7.765, 6.825, 16.867], [1.127, 7.91, 17.704], [6.143, 1.663, 21.983], [7.558, 8.58, 14.04], [10.284, 6.915, 22.258], [8.838, 8.499, 19.543], [8.916, 6.918, 23.728], [6.473, 10.412, 23.794], [7.618, 8.666, 23.361], [8.869, 5.166, 21.775], [1.78, 8.754, 19.435], [1.219, 3.415, 23.796], [8.914, 10.417, 23.738], [3.615, 1.661, 21.789], [10.342, 9.926, 19.958], [2.599, 8.6, 16.224], [10.098, 6.914, 20.146], [7.621, 1.663, 23.365], [10.281, 10.417, 22.262], [3.663, 3.41, 23.745], [0.613, 1.281, 15.923], [7.375, 2.412, 20.146], [6.143, 5.166, 21.975], [6.474, 3.418, 23.791], [1.221, 6.912, 23.791], [5.215, 7.062, 20.093], [8.914, 3.416, 23.731], [9.344, 5.206, 19.356], [3.615, 5.16, 21.789], [5.767, 5.332, 19.337], [0.897, 1.666, 21.98], [6.475, 6.916, 23.789], [5.014, 0.232, 17.838], [7.571, 1.689, 18.483], [9.189, 5.427, 17.359], [4.166, 4.53, 15.692], [6.009, 5.561, 17.369], [9.817, 10.418, 14.406], [0.472, 1.587, 19.157], [6.321, 8.433, 17.051], [4.275, 0.969, 15.915], [6.347, 6.451, 15.186], [9.611, 8.343, 13.831], [7.697, 6.689, 19.074], [0.36, 6.421, 16.472], [8.92, 9.547, 11.986], [4.105, 7.139, 15.976], [8.081, 1.673, 12.821], [6.806, 9.923, 12.314], [2.146, 0.025, 16.37], [7.723, 10.475, 17.153], [2.289, 5.187, 19.988], [3.988, 9.443, 14.909], [2.613, 3.961, 14.075], [10.495, 1.085, 12.122]]}, "structure_after_r2SCAN": {"cell_angstrom": [10.5, 10.5, 29.0], "elements": "O O Si O Si O Si O O O O Si O Si O O Si O O O O O O Si O O O O Si O O O Si Si Si O O Si O O Si O Si O O Si Si O O Si O Si Si O Si Si O O O O O O O O O O O Si O O Si Si O O Hf Hf O O O Hf Hf O O O O Hf Hf O Hf O Hf Hf O O O O O O O Hf Hf O O O O O O O O O Hf Hf O O O Hf Hf O O Hf O Hf O O O O Hf O Hf Hf O Hf Hf O O O O O Hf O Hf O O O O O O O O Y O Y O Zr O Zr O O O Y O Y Zr O Zr O", "tags": "0000110011101101010100000011000010000101101100111010111101000110010010101112212211121221222121112122111121111221121212222122211122211222121212211111111111111111111111", "positions_angstrom": [[2.664, 7.051, 7.42], [5.564, 3.476, 7.892], [6.219, 0.589, 6.922], [2.446, 10.055, 8.832], [5.099, 4.048, 11.73], [10.059, 2.231, 14.397], [6.163, 3.412, 6.391], [1.375, 8.033, 5.388], [6.032, -0.289, 14.537], [6.701, 6.722, 10.08], [10.513, 7.252, 12.093], [8.824, 4.387, 7.209], [4.853, 5.646, 11.736], [9.493, 1.194, 13.344], [7.292, 1.156, 8.034], [0.523, 5.282, 10.43], [5.41, 6.345, 5.898], [4.152, 7.164, 9.758], [6.736, 7.254, 5.588], [0.545, 9.688, 10.313], [0.376, 8.959, 7.639], [8.032, 5.595, 7.889], [9.531, 3.603, 8.45], [0.558, 3.048, 8.472], [3.46, 4.846, 8.47], [6.916, 9.828, 6.187], [6.646, 3.857, 12.226], [6.426, 0.125, 10.437], [0.179, 8.973, 6.041], [4.008, 6.889, 5.204], [3.392, 2.081, 8.492], [5.607, 4.732, 5.574], [0.33, 3.874, 11.156], [7.649, 8.38, 6.379], [3.836, 6.4, 8.347], [9.908, 4.815, 6.069], [5.872, 1.86, 5.925], [9.819, -0.122, 10.984], [5.21, 6.528, 7.496], [1.346, 7.532, 9.65], [7.858, 2.965, 11.687], [7.77, 8.082, 7.99], [5.307, 6.976, 10.914], [9.242, 7.041, 9.803], [9.162, 8.438, 5.742], [3.307, 0.58, 7.87], [7.895, 6.816, 8.966], [8.975, 0.553, 9.822], [9.29, 3.681, 11.655], [0.934, 4.253, 5.963], [1.239, 3.823, 12.454], [4.21, 3.451, 8.756], [7.444, 1.031, 9.614], [4.169, 3.327, 12.816], [1.217, 9.03, 9.018], [4.895, 5.429, 15.577], [0.987, 2.714, 5.342], [4.707, 3.436, 10.298], [1.383, 4.032, 7.493], [1.86, 5.415, 5.33], [4.829, 0.07, 7.618], [0.91, 2.847, 10.028], [7.422, 2.535, 10.219], [2.594, 0.757, 6.414], [7.766, 3.491, 6.41], [0.837, 7.654, 14.843], [0.278, 0.039, 5.534], [2.464, 6.873, 5.8], [5.45, 8.098, 12.114], [0.528, 1.597, 7.723], [0.161, 6.836, 10.536], [1.073, 1.298, 6.193], [3.767, 1.986, 17.161], [0.766, 4.756, 18.026], [5.491, 8.064, 14.42], [2.184, 8.204, 22.883], [0.714, 8.207, 21.49], [7.172, 9.183, 18.752], [8.685, 8.215, 21.282], [2.186, 1.202, 22.882], [5.232, 8.614, 18.385], [1.547, 4.716, 15.433], [2.204, 2.632, 19.192], [1.039, 9.955, 23.304], [7.327, 3.868, 18.942], [2.186, 4.7, 22.88], [10.102, 2.953, 21.767], [9.609, 2.878, 19.646], [7.439, 4.705, 22.867], [3.484, 6.453, 23.253], [4.848, 6.454, 21.777], [3.722, 1.13, 18.968], [3.482, 9.953, 23.258], [4.808, -0.449, 19.754], [9.697, 0.218, 17.014], [0.804, 2.242, 17.024], [8.685, 1.204, 21.285], [8.776, 8.038, 16.91], [0.717, 4.703, 21.484], [4.846, 9.954, 21.78], [2.416, 3.417, 16.928], [9.131, 6.381, 14.807], [2.157, -0.12, 19.037], [2.096, 6.625, 19.935], [3.431, 8.208, 21.297], [3.584, 4.67, 18.206], [3.296, 8.206, 17.862], [5.196, 2.763, 19.658], [2.341, 2.006, 14.881], [5.961, 8.205, 21.484], [4.85, 2.953, 21.777], [7.607, 6.475, 16.256], [0.945, 7.514, 17.415], [5.963, 1.202, 21.49], [7.555, 8.252, 13.948], [10.104, 6.454, 21.766], [8.738, 8.071, 18.956], [8.736, 6.457, 23.235], [6.293, 9.952, 23.302], [7.438, 8.206, 22.869], [8.689, 4.706, 21.282], [1.663, 8.339, 19.114], [1.038, 2.954, 23.304], [8.734, 9.957, 23.245], [3.435, 1.201, 21.296], [10.217, 9.492, 19.554], [2.455, 8.224, 15.917], [9.932, 6.475, 19.684], [7.44, 1.203, 22.873], [10.1, 9.957, 21.77], [3.483, 2.95, 23.253], [0.452, 0.864, 15.661], [7.301, 2.035, 19.624], [5.963, 4.705, 21.483], [6.294, 2.958, 23.298], [1.041, 6.452, 23.298], [5.086, 6.617, 19.618], [8.733, 2.956, 23.238], [9.138, 4.799, 18.844], [3.435, 4.7, 21.297], [5.554, 4.89, 18.843], [0.717, 1.205, 21.488], [6.295, 6.456, 23.297], [5.006, -0.229, 17.267], [7.388, 1.232, 18.006], [8.999, 5.036, 16.863], [4.04, 4.092, 15.408], [5.856, 5.259, 16.907], [9.578, 10.281, 14.249], [0.305, 1.122, 18.813], [6.15, 8.04, 16.446], [4.096, 0.558, 15.441], [6.128, 6.001, 14.639], [9.573, 8.065, 13.64], [7.599, 6.339, 18.537], [0.195, 6.022, 16.122], [8.899, 9.386, 11.891], [3.909, 6.717, 15.466], [8.0, 1.608, 12.714], [6.836, 9.912, 12.378], [2.013, -0.353, 16.064], [7.541, 10.043, 16.557], [2.079, 4.764, 19.561], [3.732, 9.038, 14.543], [2.53, 3.644, 13.862], [10.424, 0.977, 12.041]]}, "run_times": ["melt and quench of 2 cells with the learned potential PET-MAD, 64 runs (166 atoms): 2,063 to 6,118 s each on 4 vCPUs (AMD EPYC, Intel Xeon).", "r²SCAN relaxation, 128 runs (166 atoms): 125 to 1,102 s each on 16 vCPUs (AMD EPYC, Intel Xeon).", "HSE06 single point, 4 runs (166 atoms): 423 to 1,475 s each on 16 vCPUs (AMD EPYC, Intel Xeon)."]}